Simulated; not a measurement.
{"formula": "NaTl3Nb4O9(PO4)2", "space_group": "Ama2", "property": "band gap", "method": {"name": "HSE06, without phonons or spin–orbit coupling, but for the values that name the coupling", "program": "dft", "known_error": "In our tests on 25 oxides of early transition metals to which it gave 2 to 4 eV, HSE06 missed the measured gap, mostly an edge of absorption, by 0.4 eV on average, and was usually too wide."}, "notes": ["The change that spin–orbit coupling makes to the gap is from HSE06 made self-consistent with it."], "values": {"band_gap_eV": 3.73, "gap_type": "direct", "valence_top_at": "Γ", "conduction_bottom_at": "Γ", "least_direct_gap_eV": 3.73, "band_gap_with_spin_orbit_eV": 3.72, "least_direct_gap_with_spin_orbit_eV": 3.72}, "structure": {"cell": {"a": 7.363, "b": 21.387, "c": 9.911}, "sites": [["Na", "4a", 0, 0, -0.0011], ["Tl", "4b", 0.25, 0.0282, 0.2905], ["Tl", "4b", 0.25, 0.1986, 0.1163], ["Tl", "4b", 0.25, 0.3606, 0.3025], ["Nb", "4a", 0, 0, 0.629], ["Nb", "4b", 0.25, 0.2366, 0.721], ["Nb", "8c", -0.0004, 0.3463, 0.9391], ["P", "4b", 0.25, 0.0876, 0.8575], ["P", "4b", 0.25, 0.385, 0.6631], ["O", "4b", 0.25, 0.0747, 0.0077], ["O", "4b", 0.25, 0.1501, 0.3647], ["O", "4b", 0.25, 0.1594, 0.8338], ["O", "4b", 0.25, 0.3157, 0.6099], ["O", "4b", 0.25, 0.3541, 0.9931], ["O", "4b", 0.25, 0.4297, 0.5447], ["O", "4b", 0.25, 0.4718, 0.1584], ["O", "8c", 0.0427, 0.065, 0.5048], ["O", "8c", 0.0618, 0.2723, 0.8298], ["O", "8c", 0.0672, 0.1972, 0.5945], ["O", "8c", 0.0751, 0.0613, 0.7927], ["O", "8c", 0.0785, 0.3934, 0.7516]], "relaxed_in": "r²SCAN", "starting_structure": "a measured one from the Crystallography Open Database"}, "ground_state": {"method": "r²SCAN", "program": "dft", "energy_above_hull_meV_per_atom": 0, "band_gap_eV": 2.99, "band_gap_with_spin_orbit_eV": 2.99, "magnetic_order": "none"}, "run_times": {"this_property": ["HSE06 single point with band energies, 2 runs (54 atoms): 32 s (9 k-points, bands at 1 k-point) and 1.9 min (3×3×3 k-mesh, bands at 6 k-points) on 32 vCPUs (AMD EPYC).", "HSE06+SOC single point with band energies (54 atoms, 9 k-points, bands at 1 k-point): 3.3 min on 32 vCPUs (AMD EPYC).", "Together these used 3.1 vCPU-hours."]}}